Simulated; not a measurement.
{"formula": "MgHf", "space_group": "P-3m1", "property": "Bader charges", "method": {"name": "r²SCAN, with Bader's analysis of the density", "program": "our DFT code", "known_error": "In our tests on over 100 crystals, our DFT code's and VASP's mean charges of an element differed by 0.01 e in the median, and by about 0.3 e at most, in perchlorates, where our DFT code's match a calculation with all the electrons."}, "notes": ["A Bader charge is not an oxidation state: in a salt it's usually smaller, and in an alloy it also counts how the atoms share the space.", "Our own script averages the atoms' charges, and gives any maximum of the density on a bond between two like atoms of a non-metal or metalloid to those atoms.", "Electrons between the atoms, as in an electride, count as an atom's unless the density has a maximum there.", "The values leave out spin–orbit coupling."], "caution": "The crystal's structure or ground state is in some doubt; see the notes after the results.", "structure": {"cell": {"a": 3.19, "c": 10.277}, "sites": [["Mg", "2d", "1/3", "2/3", 0.1266], ["Hf", "2d", "1/3", "2/3", 0.6168]], "relaxed_in": "r²SCAN", "starting_structure": "a calculated one from the Alexandria database"}, "values": {"mean_charges_e": {"Mg": 0.59, "Hf": -0.59}, "mean_basin_volumes_Å3": {"Mg": 16.4, "Hf": 28.8}}, "ground_state": {"method": "r²SCAN", "program": "our DFT code", "energy_above_hull_meV_per_atom": 45, "magnetic_order": "none"}, "notes_on_the_results": {"notes": ["The remaining notes are on the crystal's structure and ground state.", "The crystal lies 45 meV per atom above another structure of this formula, one from Alexandria in space group P4/nmm."]}, "run_times": {"this_property": ["Our DFT code, r²SCAN single point with Bader charges (4 atoms, 3,024 k-points): 32 s on 4 vCPUs (AMD EPYC)."]}}